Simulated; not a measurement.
{"formula": "Sr2Ag2In", "space_group": "C2/m", "property": "relaxed structure and formation energy", "method": {"name": "r²SCAN", "program": "dft", "known_error": "On alloys and other crystals with few anions or none in our tests, it missed measured formation enthalpies by 0.05 eV per atom and volumes by 1.5% on average. Its competing phases and elements may have used any of our builds. Put on one zero, their energies agreed within 0.13 meV per atom in nine of ten, but about one magnetic run in fifty ended in another state."}, "notes": ["A learned potential took the relaxation's first steps, and DFT finished it. No distortion of lower symmetry was looked for, except any that an order of spins or orbitals brings, so the crystal may be unstable against one.", "The hull is built from a list of measured and predicted phases of these elements, in the same method. Most of those were relaxed by a learned potential and then loosely by DFT, which in a few left the potential's cell as it was.", "In our tests the cohesive energies of 22 transition metals missed by 0.4 eV per atom on average, and a compound carries its elements' errors in proportion.", "The states at the Fermi level are averaged over about 0.1 eV.", "A label such as Sr1 counts that element's sites, in the structure's order.", "The formation energy is relative to fcc Sr (ferromagnetic in r²SCAN, unlike the real metal; the moments lower that metal by about 8 meV per Sr atom), fcc Ag and tetragonal In."], "caution": "Some of these results are doubtful; see the notes after them.", "structure": {"cell": {"a": 12.369, "b": 4.697, "c": 11.52, "beta": 117.93}, "sites": [["Sr", "4i", -0.0006, 0, 0.17], ["Sr", "4i", 0.1894, 0, 0.6147], ["Ag", "4i", 0.3681, 0, 0.9419], ["Ag", "4i", 0.4883, 0, 0.6158], ["In", "4i", 0.2752, 0, 0.1321]], "relaxed_in": "r²SCAN", "before_relaxation": {"source": "a calculated one from the Alexandria database", "space_group": "C2/m", "cell": {"a": 12.591, "b": 4.644, "c": 11.698, "beta": 117.92}, "sites": [["Sr", "4i", 0.0019, 0, 0.1713], ["Sr", "4i", 0.1876, 0, 0.612], ["Ag", "4i", 0.3694, 0, 0.9399], ["Ag", "4i", 0.4851, 0, 0.6148], ["In", "4i", 0.279, 0, 0.1342]]}}, "values": {"formation_energy_eV_per_atom": -0.351, "energy_above_hull_meV_per_atom": 47, "cohesive_energy_eV_per_atom": 2.7, "band_gap_eV": 0.0, "states_at_fermi_level_per_eV_per_atom": 0.65, "unenhanced_sommerfeld_coefficient_mJ_per_K2_per_mol_of_atoms": 1.53, "density_g_per_cm3": 5.68, "volume_Å3_per_atom": 29.57, "magnetic_order": "none", "dimensions_of_bonding": 3, "is_polar": false, "nearest_neighbours_Å": {"Ag–Ag": 2.81, "Ag–In": 2.82, "Sr–Ag": 3.33}, "neighbours": {"Sr1": "6 Ag (2 at 3.33, 2 at 3.36 and 2 at 3.44 Å), 4 In (2 at 3.50, 1 at 3.55 and 1 at 3.64 Å) and 4 Sr (1 at 3.92, 1 at 4.13 and 2 at 4.19 Å) [1 more Ag at 4.10 Å]", "Sr2": "6 Ag at 3.36 to 3.69 Å, 2 In at 3.61 Å and 6 Sr at 4.13 to 4.30 Å", "Ag1": "3 In (2 at 2.82 and 1 at 2.91 Å), 1 Ag at 2.89 Å and 5 Sr (2 at 3.33, 1 at 3.36 and 2 at 3.44 Å)", "Ag2": "1 Ag at 2.81 Å, 1 In at 3.01 Å and 7 Sr at 3.36 to 3.69 Å", "In": "4 Ag (2 at 2.82, 1 at 2.91 and 1 at 3.01 Å) and 6 Sr at 3.50 to 3.64 Å"}, "shortest_distances_of_other_pairs_Å": {"In–In": 3.66}, "lowest_mixture_of_other_formulas": [{"formula": "SrAg2", "space_group": "Imma", "share_of_atoms": 0.6, "formation_energy_eV_per_atom": -0.287, "structure_is_from": "the Materials Project"}, {"formula": "SrIn", "space_group": "Fdd2", "share_of_atoms": 0.4, "formation_energy_eV_per_atom": -0.564, "structure_is_from": "the Materials Project"}], "energy_above_that_mixture_meV_per_atom": 47}, "notes_on_the_results": {"notes": ["Another structure of this formula, one built by analogy with a form of Li₂Sr₂In, in space group C2/c, lies 46 meV per atom below the crystal. That structure has a formation energy of −0.396 eV per atom and 28.4 Å³ per atom, and is listed with 10 atoms in its primitive cell. On its own mesh of k-points, that structure's gap is zero in r²SCAN.", "The relaxed crystal is itself among the listed phases, one from Alexandria.", "No lower state came from starting with parallel or opposed spins."]}, "run_times": {"relaxation_and_ground_state": ["The learned potential PET-MAD, first guess at the structure, which DFT may not use (10 atoms): 12 s on 4 vCPUs (Intel Xeon).", "r²SCAN single point, 4 runs (10 atoms): from 28 s (120 k-points, light settings) to 61 s (40 k-points, spin-polarised) on 4 vCPUs (Intel Xeon), summing to 2.5 min.", "r²SCAN single point, 9 runs: from 11 s (10 atoms, 120 k-points, spin-polarised, light settings) to 71 s (20 atoms, 60 k-points, spin-polarised, light settings) on 16 vCPUs, summing to 3.9 min.", "r²SCAN relaxation, 2 runs (10 atoms): 22 s (128 k-points, 8 steps) and 27 s (384 k-points, 6 steps) on 16 vCPUs.", "r²SCAN single point with band energies (10 atoms, 160 k-points, bands at 252 k-points): 16 s on 16 vCPUs (AMD EPYC).", "Together these used 90 vCPU-minutes."]}}